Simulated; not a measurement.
{"material": "amorphous Ge₃₉Se₃₃S₂₈", "family": "infrared chalcogenide glasses", "design": {"base": "S", "second": "Ge", "second_percent": 39, "third": "Se", "third_percent": 33, "fourth": null, "fourth_percent": 0}, "nominal_atomic_percent": {"Ge": 39.0, "S": 28.0, "Se": 33.0}, "method": "One cell of this glass, which learned potentials quenched from the melt and DFT then relaxed. One cell's values scatter about the glass's. The melts were cooled under a load, which was chosen to bring six trial glasses near their measured densities. So fast a quench leaves more disorder than a real glass has, and the composition may really crystallise or unmix. VASP then calculated the cells in r²SCAN+rVV10 at one k-point, without spin. A cell counts as relaxed if no force is over 0.15 eV/Å. A learned potential proposes how the ions follow a strain or a field, and directions in which it slides are pinned. That can leave one cell's modulus a fifth too high. The moduli are Voigt's averages, an upper bound. Neighbours are counted within 0.4 Å of the sum of their covalent radii but not across four-membered rings, and their means are over the atoms. The mean bond length averages each kind of bond's median. The formation energy is from the elements' crystals and molecules, whose runs had their own cutoff and k-meshes, with no correction. The electrons' responses are plain r²SCAN's. The spectrum is of independent electrons on a finer mesh, with the empty bands raised by HSE06's shift. Tauc's line is fitted where α is 100,000 to 400,000 per cm. The index is at 1550 nm, from that spectrum alone. The index leaves out the defects' absorption, below the Tauc gap or under 0.25 eV in r²SCAN. A nearly gapless cell's index can be a fifth from the others'.", "check_against_measurements": {"summary": "Against measurements on chalcogenide films and glasses, this method's mean error, and its root-mean-square error in a change, were: density 3% low and 4% (32 cases, and 1 with no value); Young's modulus 14% low and 20% (32 cases); index 7% high and 11% (18 cases); dielectric constant κ 4% high and 24% (8 cases, and 2 with no value); Tauc gap 22% low and 29% (27 cases). Over amorphous materials of all sorts, they were 1% high and 2% for 50 bond lengths, and 1% high and 13% for 53 coordination numbers. Between like materials the Tauc gap did no better than predicting no change. There were too few cases to judge dielectric constant κ. No formation energy or thermal conductivity was compared.", "properties": {"density": {"bar": "met", "least_change_taken_as_resolved": "10%"}, "Young's modulus": {"bar": "missed, with an error in a change of 20%, against a bar of 13% and 44% for predicting no change", "least_change_taken_as_resolved": "22%"}, "refractive index": {"bar": "missed, with an error in a change of 11%, against a bar of 3.5% and 22% for predicting no change", "least_change_taken_as_resolved": "13%"}, "mean bond length": {"bar": "missed, with an error in a change of 2.7% among films, against a bar of 2% and 22% for predicting no change", "least_change_taken_as_resolved": "4%"}, "mean coordination number": {"bar": "missed, with an error in a change of 13% (15% among films), against a bar of 10% and 69% for predicting no change", "least_change_taken_as_resolved": "17%"}}, "failed": {"Tauc gap, between like materials": "an error in a change of 29%, against a bar of 9% and 24% for predicting no change"}}, "atoms_in_the_cell": {"Ge": 39, "S": 28, "Se": 33}, "density_g_per_cm3": 3.878, "youngs_modulus_gpa": 23.834, "mean_coordination": 2.74, "mean_bond_length_angstrom": 2.349, "formation_energy_ev_per_atom": -0.218, "static_dielectric_constant": 11.392, "refractive_index": 2.602, "tauc_gap_ev": 1.517, "bulk_modulus_gpa": 16.869, "shear_modulus_gpa": 9.424, "electronic_dielectric_constant": 6.642, "hse06_gap_between_levels_at_gamma_ev": 1.349, "failures": [], "structure_from_the_learned_potential": {"cubic_cell_side_angstrom": 13.79, "positions_angstrom": {"Ge": [[3.351, 1.585, 10.117], [4.474, 9.766, 3.733], [4.696, 5.202, 6.612], [6.115, 12.915, 3.597], [8.112, 11.333, 4.068], [5.842, 10.756, 0.536], [8.066, 6.614, 6.767], [13.223, 6.559, 9.401], [12.2, 10.548, 4.303], [10.711, 0.956, 0.474], [1.212, 4.179, 0.934], [0.028, 4.424, 6.28], [4.766, 8.86, 12.569], [1.487, 10.966, 13.231], [5.314, 8.906, 9.265], [7.521, 4.705, 3.745], [9.981, 11.892, 9.945], [12.225, 0.956, 5.3], [1.599, 7.3, 5.565], [12.384, 6.078, 13.31], [12.108, 2.619, 1.938], [4.873, 11.69, 6.546], [1.934, 0.956, 13.069], [7.004, 5.226, 0.27], [12.21, 12.265, 7.142], [2.066, 4.199, 4.624], [9.696, 8.54, 8.355], [9.637, 1.448, 8.796], [5.632, 0.574, 8.437], [12.898, 9.068, 1.285], [3.966, 3.871, 12.64], [1.714, 8.377, 11.088], [2.273, 9.723, 5.061], [9.178, 4.067, 0.433], [11.826, 11.596, 12.796], [7.579, 3.643, 8.129], [7.199, 8.071, 2.009], [1.281, 13.583, 4.14], [7.585, 0.357, 0.917]], "S": [[6.085, 4.409, 12.196], [4.639, 13.455, 5.224], [0.745, 8.233, 8.878], [7.823, 10.261, 1.914], [9.015, 4.626, 6.728], [13.277, 6.585, 5.994], [12.637, 10.191, 6.608], [13.319, 5.546, 1.481], [3.914, 1.847, 13.626], [2.285, 6.236, 3.734], [6.028, 12.157, 8.351], [1.303, 9.122, 0.723], [10.585, 13.4, 6.05], [1.845, 0.198, 10.985], [8.612, 3.248, 9.985], [9.667, 8.034, 6.175], [4.957, 8.023, 2.467], [9.299, 10.722, 8.169], [5.509, 1.168, 10.569], [4.515, 11.629, 2.386], [9.893, 3.63, 2.444], [9.455, 13.274, 1.738], [5.618, 4.591, 8.556], [7.297, 7.414, 13.66], [11.78, 0.008, 12.501], [5.859, 4.715, 2.05], [11.497, 8.053, 13.638], [13.643, 10.876, 11.728]], "Se": [[9.973, 10.498, 11.824], [10.94, 7.129, 9.828], [10.801, 4.518, 12.503], [0.263, 0.051, 6.582], [7.62, 7.378, 8.985], [2.961, 5.557, 0.178], [8.538, 13.671, 10.31], [1.642, 2.765, 2.796], [6.385, 12.829, 13.209], [8.653, 1.916, 13.147], [6.536, 9.789, 11.149], [12.142, 12.805, 9.411], [3.958, 7.258, 10.642], [0.287, 5.962, 11.611], [3.398, 1.111, 7.82], [2.811, 3.82, 10.587], [0.213, 2.614, 13.237], [2.789, 10.743, 7.141], [12.719, 0.156, 3.151], [1.485, 12.985, 0.786], [3.368, 10.885, 11.848], [6.243, 1.284, 2.633], [8.78, 6.839, 3.165], [11.903, 3.299, 5.26], [6.239, 10.025, 5.408], [0.901, 11.13, 3.701], [13.612, 4.269, 8.65], [7.328, 1.528, 7.027], [11.823, 11.16, 1.302], [12.659, 8.248, 3.461], [4.223, 3.387, 5.19], [2.906, 6.515, 7.447], [6.169, 6.571, 5.319]]}}, "structure_relaxed_by_dft": {"cubic_cell_side_angstrom": 13.947, "positions_angstrom": {"Ge": [[3.48, 1.588, 10.296], [4.664, 10.082, 3.667], [4.617, 5.313, 6.735], [6.397, 13.095, 3.542], [8.359, 11.428, 4.036], [6.058, 10.865, 0.397], [8.031, 6.735, 6.822], [13.078, 6.609, 8.515], [12.52, 10.76, 4.314], [10.935, 0.996, 0.466], [1.224, 4.228, 1.009], [13.784, 4.301, 6.412], [4.611, 8.78, 12.86], [1.566, 11.137, 13.434], [4.959, 8.987, 9.52], [7.486, 4.805, 3.875], [10.174, 12.008, 10.043], [12.279, 0.864, 5.359], [1.324, 7.656, 5.792], [12.639, 6.133, 13.461], [12.244, 2.663, 2.025], [5.102, 11.917, 6.52], [1.985, 0.968, 13.267], [7.096, 5.239, 0.399], [12.359, 12.333, 7.223], [1.892, 4.373, 4.751], [9.696, 8.61, 8.402], [9.704, 1.499, 8.825], [5.74, 0.576, 8.547], [13.132, 9.18, 1.326], [4.032, 3.873, 12.881], [1.224, 8.126, 11.226], [2.508, 9.86, 4.949], [9.315, 4.105, 0.538], [12.042, 11.741, 12.961], [7.617, 3.738, 8.21], [7.318, 8.177, 2.048], [1.288, 13.795, 4.195], [7.816, 0.339, 0.808]], "S": [[6.176, 4.376, 12.475], [4.937, 13.69, 5.181], [0.599, 8.207, 8.897], [8.067, 10.327, 1.89], [9.046, 4.757, 6.814], [12.79, 6.345, 6.246], [12.877, 10.298, 6.612], [13.502, 5.622, 1.528], [3.984, 1.827, 13.831], [1.996, 6.401, 3.928], [6.21, 12.335, 8.395], [1.38, 9.282, 0.781], [10.696, 13.406, 6.102], [1.95, 0.212, 11.17], [8.642, 3.255, 10.063], [9.615, 8.179, 6.189], [5.1, 8.21, 2.538], [9.471, 10.836, 8.265], [5.651, 1.146, 10.691], [4.852, 11.894, 2.226], [10.041, 3.591, 2.551], [9.682, 13.445, 1.697], [5.666, 4.697, 8.641], [7.391, 7.428, 13.881], [12.024, 0.007, 12.678], [5.869, 4.79, 2.146], [11.776, 8.146, 13.817], [13.886, 11.101, 11.892]], "Se": [[10.185, 10.651, 11.957], [11.088, 7.207, 9.732], [10.906, 4.645, 12.758], [0.199, 0.032, 6.643], [7.559, 7.569, 8.996], [3.018, 5.553, 0.258], [8.762, 13.828, 10.399], [1.61, 2.854, 2.917], [6.743, 12.925, 13.22], [8.885, 1.966, 13.281], [6.401, 9.672, 11.346], [12.343, 12.882, 9.492], [3.688, 7.314, 10.907], [0.152, 5.826, 11.663], [3.493, 1.091, 7.976], [2.953, 3.839, 10.772], [0.277, 2.643, 13.443], [3.0, 11.035, 7.019], [12.85, 0.197, 3.173], [1.496, 13.175, 0.841], [3.539, 11.032, 12.211], [6.502, 1.291, 2.529], [8.846, 6.858, 3.222], [11.82, 3.149, 5.497], [6.458, 10.227, 5.375], [1.061, 11.37, 3.679], [13.75, 4.321, 8.822], [7.4, 1.596, 7.113], [12.021, 11.271, 1.314], [12.877, 8.426, 3.544], [4.04, 3.505, 5.326], [2.858, 6.603, 7.554], [6.13, 6.646, 5.374]]}}, "run_times": ["melt and quench on a learned NEP in LAMMPS, and an anneal on PET-MAD-S 1.6, 6 runs (100 atoms): 752 to 853 s each on 4 vCPUs (Intel Xeon).", "r²SCAN+rVV10 relaxation in VASP, 6 runs (100 atoms): 675 to 4,559 s each on 16 vCPUs (AMD EPYC, Intel Xeon).", "r²SCAN response to a field in VASP, 4 runs (100 atoms): 1,531 to 2,299 s each on 16 vCPUs (AMD EPYC).", "r²SCAN+rVV10 force constants in VASP, 4 runs (100 atoms): 506 to 708 s each on 16 vCPUs (AMD EPYC).", "r²SCAN+rVV10 elastic constants in VASP, 4 runs (100 atoms): 694 to 2,255 s each on 16 vCPUs (AMD EPYC).", "HSE06 levels in VASP, 4 runs (100 atoms): 159 to 195 s each on 16 vCPUs (AMD EPYC, Intel Xeon).", "r²SCAN optical spectrum in VASP, 4 runs (100 atoms): 378 to 766 s each on 16 vCPUs (AMD EPYC, Intel Xeon).", "r²SCAN+rVV10 elastic constants in VASP, with no result, 2 runs: 1,017 to 1,359 s each on 16 vCPUs (AMD EPYC)."]}